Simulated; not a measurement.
{"formula": "PrZn11", "space_group": "I4_1/amd", "property": "vacancy", "of": {"defect": "Pr vacancy", "charge": 0}, "method": {"name": "r²SCAN supercell, relaxed in a fixed cell", "program": "our DFT code", "known_error": "In 25 pure metals the vacancy's energy was 0.3 eV from the measured one on average and up to 1.1 eV off; no alloy or metallic compound was checked, and of magnetic compounds only two oxides, whose O vacancies were 0.3 and 0.9 eV too high."}, "notes": ["It is in a supercell of 72 atoms that repeats every 10.5 Å.", "Its cell was run without spin, so no moment was looked for.", "The 4f electrons of Pr are held in the core, so their moments are left out, and their number can't change beside a vacancy.", "In the compound the chemical potential of Pr is at most its element's, and wherever it is lower, the vacancy costs less by as much.", "The remaining notes are on the crystal's structure and ground state.", "Pr is calculated as trivalent, with its 4f electrons held in the core, so their moment and levels are left out. Its PAW file is pslibrary's, regenerated with an added f projector that was set by agreement with VASP."], "caution": "Some of these results are doubtful; see the notes after them.", "structure": {"origin_choice": 2, "cell": {"a": 10.509, "c": 6.762}, "sites": [["Pr", "4a", 0, 0.75, 0.125], ["Zn", "4b", 0, 0.25, 0.375], ["Zn", "8d", 0, 0, 0.5], ["Zn", "32i", 0.1226, 0.0442, 0.1791]], "relaxed_in": "r²SCAN", "starting_structure": "a calculated one from the Materials Project"}, "values": {"formation_energy_with_its_atom_put_in_its_element_eV": 3.45, "the_same_with_no_atom_moved_eV": 3.52, "element_as": "double hcp Pr (space group P6_3/mmc)", "change_of_net_moment_without_4f_moments_muB": null}, "ground_state": {"method": "r²SCAN", "program": "our DFT code", "energy_above_hull_meV_per_atom": 0, "magnetic_order_without_4f_moments": "none"}, "notes_on_the_results": {"notes": ["The energy with no atom moved is rough, since it adds the gain by relaxing as found on the relaxation's coarser k-points.", "Relaxing moves the nearest atoms: 22 Zn by 0.02 Å inwards on average.", "The final run's finer k-points lowered the vacancy's energy by 0.18 eV, which is included. A learned potential (PET-OMat) gave DFT its first guess, and found no other low minimum by pushing the atoms around this vacancy.", "The remaining notes are on the crystal's structure and ground state.", "Learned potentials relaxed some other structures of this formula and put them higher, and DFT didn't calculate them, so one may still be lower."]}, "run_times": {"this_property": ["The learned potential PET-OMat, relaxations of a supercell with a vacancy (71 atoms, 1 defect position): 43 s on 16 vCPUs (AMD EPYC).", "Our DFT code, r²SCAN relaxation in a fixed cell, 2 runs (16 k-points, 4 steps): 38 s (72 atoms) and 50 s (71 atoms) on 16 vCPUs (Intel Xeon).", "Our DFT code, r²SCAN single point, 3 runs: from 30 s (71 atoms, 16 k-points) to 2.4 min (24 atoms, 441 k-points) on 16 vCPUs, summing to 4.0 min.", "Our DFT code, r²SCAN single point (24 atoms, 48 k-points): 22 s on 4 vCPUs (Intel Xeon).", "Together these used 1.7 vCPU-hours.", "Its runs, timed or not, include those on the perfect crystal, but not any shared ones behind its element's energy."]}}